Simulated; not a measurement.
{"title": "On α-AlF₃(01-12) at its fivefold site, one Al atom takes 1 HCOO in exchange for the surface's halide", "sort": "ligand exchange", "process": "A model of a step in thermal atomic layer etching. Materials and reagents are varied systematically, so this pair needn't be a known or workable etch.", "surface": "α-AlF₃(01-12) at its fivefold site. The reacting atom is one of the top Al atoms, chosen for its low coordination. It starts with 5 F as neighbours, of which no F is terminal.", "notation": "Each energy is that of its equation's right side less the left, so it's negative where energy is released. What isn't in square brackets is a gas.", "series": [{"series": "On fluorides and fluorinated surfaces, a metal atom takes 1 HCOO in exchange for the surface's halide", "what_changes": "the surface", "here": "α-AlF₃(01-12) at its fivefold site"}, {"series": "On surfaces of AlF₃, a metal atom takes 1 HCOO in exchange for the surface's halide", "what_changes": "the face or the site", "here": "α-AlF₃(01-12) at its fivefold site"}, {"series": "On the fivefold site of the (01-12) face of a trifluoride of corner-sharing octahedra, a metal atom takes 1 HCOO in exchange for the surface's halide", "what_changes": "the compound", "here": "AlF₃"}, {"series": "On α-AlF₃(01-12) at its fivefold site, one Al atom takes 1 of an anionic ligand in exchange for the surface's halide", "what_changes": "the ligand", "here": "HCOO"}, {"series": "On α-AlF₃(01-12) at its fivefold site, one Al atom takes one HCOO after another", "what_changes": "their number", "here": 1}], "method": {"slab": "The slab was cut from the crystal, at r²SCAN+rVV10's lattice, as a stoichiometric and nonpolar one whose ending the learned potential PET-MAD chose. Both its sides were relaxed in r²SCAN+rVV10 before its lowest atoms were held. For this record DFT relaxed all but the 56 held atoms of the slab's 192 (Al₄₈F₁₄₄), in a periodic cell of 13.87 by 13.87 Å at 88° (1.92 nm²) that is 30 Å high.", "dft": "Plane-wave PAW DFT in our DFT code, with a cutoff of 570 eV (around which the plane waves fade out), the Γ point alone, Gaussian smearing of 0.02 eV and a dipole correction. Each gas is one molecule in a box, at the same cutoff. Structures were converged on r²SCAN+rVV10's own forces, to 0.03 eV/Å unless a doubt says otherwise, by our optimiser, in which a learned potential only chooses the next point. Each energy is then a single point with a search for lower electronic states, magnetic ones included. The values in HSE06-D3(BJ), rev-vdW-DF2, RPBE and ωB97M-V are such single points on r²SCAN+rVV10's structures, and not those methods' own minima or saddles. RPBE has no dispersion term, so can put a state that dispersion binds, as it does a large adsorbed molecule, far too high.", "search": "Each changed surface was searched with the potential PET-MAD-S 1.6, learned from r²SCAN without spin, with D3(BJ) added, in 144 to 576 relaxations from random starts, short hot dynamics, ligands placed anew and hops of anions. Only forms in which every ligand is whole and bonded to the reacting atom, and no other metal atom has moved by over 1.6 Å, were counted. Those counts include a deeper search, from new starts and with more moves of anions, for the surface without its Al atom and 3 F. The vacancy was also searched without the limit on moves. More starts were then made from these states' forms and their relatives' (with other ligands, or more or fewer, on this slab or a like one), and most were first relaxed and ranked with a second learned potential. Such a start led DFT to the given form of [the surface without its Al atom and 3 F, with its other metal atoms free to change sites]. This record's counts and times leave out that ranking, and the starts that weren't kept. Molecules' shapes and spins were searched with the learned potential OrbMol-v2. DFT relaxed the lowest one or few of each, and its own lowest is given. A lower form may exist.", "crystal": "The bulk crystal is AlF₃ in the space group R-3c, relaxed in r²SCAN+rVV10, with a 5×5×5 mesh of k-points."}, "known_errors": ["This sort missed our check against the temperatures at which chlorosilanes and TiCl₄ begin to etch fluoride powders, which tests only an order. Over 17 cases, the energy of an atom's whole removal from one flat face in r²SCAN+rVV10 put 28 of 38 like pairs (74%) in the measured order, where the mark was 75% and chance gives 50%. Those cases rest on seven slabs, and no other ligand or sort of surface was tested.", "A search with twice the effort and another seed led DFT to a form of one of the changed surfaces over 0.1 eV lower in 11 of 46 repeated cases (by up to 1.33 eV). Those repeats were made without any deeper search. On halides, slabs with 1.5 to 2.1 times the atoms changed 12 cases' energies by 0.076 eV on average (2.1% of their mean size), and by at most 0.22. VASP, on the same structures and where it found the same total moments, changed 26 cases' energies by 0.035 eV on average (1.3% of their mean size), and by at most 0.18. A finer k-mesh changed 24 cases' energies by 0.007 eV on average (0.2% of their mean size), and by at most 0.08.", "With two or more ligands on the atom, one search alone can miss a far lower form. ", "Molecules and crystals passed our check of the changes between like cases, against measured or tabulated enthalpies, which include the vibrations that these energies lack. r²SCAN+rVV10's mean errors, with their shares of the enthalpies' mean size, were 0.17 eV (5%) for 19 sublimations of halides, 0.10 eV (9%) for 13 gaseous dimers and adducts, 0.31 eV (33%) for 9 gas reactions that each exchange two to four F for Cl (half of it from InF₃ alone) and 0.33 eV (35%) for 4 reactions that form gaseous acetylacetonates. In the first two groups its values mostly lie above the enthalpies. On r²SCAN+rVV10's structures the four shares were 4, 8, 50 and 52% in HSE06-D3(BJ); 11, 10, 39 and 46% in rev-vdW-DF2; 43, 42, 41 and 53% in RPBE; 4, 5, 35 and 24% in ωB97M-V.", "Energies are electronic ones, extrapolated to no smearing, with no zero-point, thermal or entropy terms and no spin–orbit coupling. They hold for this slab and coverage, and the slab's size wasn't varied for this case.", "These are differences between minima. No barrier was calculated, nor any decomposition of the ligands, and each gas is the one written molecule, though some would condense or form larger ones."], "values": [{"quantity": "energy to take up the last ligand from its acid", "definition": "[the starting surface] + HCOOH → [the surface with 1 HCOO on its Al atom and 1 F fewer] + HF", "eV": {"r²SCAN+rVV10": -1.12, "HSE06-D3(BJ)": -1.06, "rev-vdW-DF2": -0.97, "RPBE": -0.48, "ωB97M-V": -1.13}, "agreement": "The 4 methods with dispersion agree on the sign, and span 0.16 eV, or 14% of r²SCAN+rVV10's value. RPBE, without dispersion, has the same sign as r²SCAN+rVV10."}, {"quantity": "energy for the atom to leave with its ligands", "definition": "[the surface with 1 HCOO on its Al atom and 1 F fewer] → [the surface without its Al atom and 3 F] + AlF₂(HCOO)", "eV": {"r²SCAN+rVV10": 6.46, "HSE06-D3(BJ)": 5.94, "rev-vdW-DF2": 5.47, "RPBE": 3.55, "ωB97M-V": 6.26}, "agreement": "The 4 methods with dispersion agree on the sign, and span 0.99 eV, or 15% of r²SCAN+rVV10's value. RPBE, without dispersion, has the same sign as r²SCAN+rVV10."}, {"quantity": "energy for the atom to leave as its plain halide", "definition": "[the starting surface] → [the surface without its Al atom and 3 F] + AlF₃", "eV": {"r²SCAN+rVV10": 5.7, "HSE06-D3(BJ)": 5.23, "rev-vdW-DF2": 4.76, "RPBE": 3.24, "ωB97M-V": 5.46}, "agreement": "The 4 methods with dispersion agree on the sign, and span 0.94 eV, or 16% of r²SCAN+rVV10's value. RPBE, without dispersion, has the same sign as r²SCAN+rVV10."}, {"quantity": "energy of the whole removal from this site", "definition": "[the starting surface] + HCOOH → [the surface without its Al atom and 3 F] + AlF₂(HCOO) + HF", "eV": {"r²SCAN+rVV10": 5.34, "HSE06-D3(BJ)": 4.89, "rev-vdW-DF2": 4.5, "RPBE": 3.07, "ωB97M-V": 5.13}, "agreement": "The 4 methods with dispersion agree on the sign, and span 0.84 eV, or 16% of r²SCAN+rVV10's value. RPBE, without dispersion, has the same sign as r²SCAN+rVV10."}, {"quantity": "energy of the vacancy's healing", "definition": "[the surface without its Al atom and 3 F] → [the surface without its Al atom and 3 F, with its other metal atoms free to change sites]", "eV": {"r²SCAN+rVV10": -0.71, "HSE06-D3(BJ)": -0.54, "rev-vdW-DF2": -0.72, "RPBE": -0.78, "ωB97M-V": -0.74}, "agreement": "The 4 methods with dispersion agree on the sign, and span 0.20 eV, or 28% of r²SCAN+rVV10's value. RPBE, without dispersion, has the same sign as r²SCAN+rVV10."}, {"quantity": "energy of the whole removal from the bulk crystal", "definition": "[one Al atom's share of the bulk crystal] + HCOOH → AlF₂(HCOO) + HF", "eV": {"r²SCAN+rVV10": 3.08, "HSE06-D3(BJ)": 2.79, "rev-vdW-DF2": 2.57, "RPBE": 1.64, "ωB97M-V": 2.92}, "agreement": "The 4 methods with dispersion agree on the sign, and span 0.51 eV, or 17% of r²SCAN+rVV10's value. RPBE, without dispersion, has the same sign as r²SCAN+rVV10."}], "notes": ["The energies of leaving and removal are to the vacancy at the atom's own site. Adding the energy of healing gives them once its neighbours have moved."], "states": {"about": "All of these are r²SCAN+rVV10's, unless a key names another method. An atom's number is its place in the cell, and a bonded neighbour is any atom within about 1.3 times the sum of the covalent radii. A slab's gap and edges are those of the whole thin slab at its k-points, surface states and underside included, so they aren't the material's own. Where a molecule has no bound empty level, its LUMO is a state of its box. The dipole is the whole cell's, and is positive where its positive end is on top. Numbers differ from state to state. Positions are those of the reacting atom, its ligands and their bonded neighbours, or of the atoms around a vacancy, with the vacuum along +z.", "each": [{"state": "the starting surface", "formula": "Al₄₈F₁₄₄", "bonded_neighbours_Å": {"Al16": "F102 1.73, F103 1.75, F101 1.76, F100 1.76, F104 1.76"}, "bonds_that_tie_it_to_the_surface_Å": {"Al16": [1.73, 1.75, 1.76, 1.76, 1.76]}, "bader_charges_e": {"Al16": 2.66}, "gap_eV": {"r²SCAN+rVV10": 6.76, "HSE06-D3(BJ)": 8.2}, "band_edges_from_the_vacuum_eV": {"r²SCAN+rVV10": {"highest_filled": -10.18, "lowest_empty": -3.42}, "HSE06-D3(BJ)": {"highest_filled": -11.37, "lowest_empty": -3.17}}, "dipole_e_Å": 0.0, "positions_Å": "Al16 10.92 3.88 14.53; F100 12.66 4.09 14.42; F101 10.80 5.52 15.13; F102 10.51 4.20 12.88; F103 9.29 3.56 15.10; F104 11.20 2.14 14.41"}, {"state": "the surface with 1 HCOO on its Al atom and 1 F fewer", "formula": "Al₄₈CHO₂F₁₄₃", "bonded_neighbours_Å": {"Al16": "F101 1.79, F100 1.79, F103 1.79, F102 1.83, F104 1.84, O194 1.86"}, "bonds_that_tie_it_to_the_surface_Å": {"Al16": [1.79, 1.79, 1.79, 1.83, 1.84]}, "ligands'_bonds_to_metal_atoms_Å": ["HCOO: O192–Al18 1.83, O194–Al16 1.86"], "rise_from_its_starting_place_Å": 0.18, "bader_charges_e": {"Al16": 2.66, "O192": -1.36, "O194": -1.33, "sum over the ligands": -0.84}, "gap_eV": {"r²SCAN+rVV10": 6.54, "HSE06-D3(BJ)": 8.0}, "band_edges_from_the_vacuum_eV": {"r²SCAN+rVV10": {"highest_filled": -9.55, "lowest_empty": -3.01}, "HSE06-D3(BJ)": {"highest_filled": -10.63, "lowest_empty": -2.62}}, "dipole_e_Å": 0.59, "positions_Å": "Al16 10.99 3.79 14.71; Al18 10.87 0.41 14.81; F100 12.72 4.08 14.37; F101 10.79 5.53 15.11; F102 10.59 4.16 12.96; F103 9.24 3.49 14.97; F104 11.22 2.05 14.17; O192 10.74 1.04 16.52; C193 11.04 2.15 17.05; O194 11.27 3.23 16.46; H195 11.09 2.16 18.14"}, {"state": "HCOOH", "formula": "CH₂O₂", "bonded_neighbours_Å": {"H1": "O2 0.97"}, "bader_charges_e": {"H1": 0.59, "O4": -1.21}}, {"state": "HF", "formula": "HF", "bonded_neighbours_Å": {"H1": "F2 0.92"}, "bader_charges_e": {"H1": 0.72, "F2": -0.72}}, {"state": "the surface without its Al atom and 3 F", "formula": "Al₄₇F₁₄₁", "other_starts_relaxed_by_dft_lie_higher_by_eV": [0.11, 0.18, 0.31], "bonded_neighbours_Å": {"F100": "Al14 1.70", "F101": "Al17 1.64", "Al35": "F176 1.64, F146 1.74, F91 1.78, F103 1.85, F141 1.87", "Al15": "F174 1.64, F98 1.77, F97 1.80, F99 1.82, F137 1.84", "Al17": "F101 1.64, F60 1.76, F114 1.81, F64 1.83, F102 1.83", "Al44": "F179 1.64, F171 1.72, F166 1.77, F167 1.85, F172 1.88", "F99": "Al43 1.78, Al15 1.82", "Al43": "F170 1.73, F168 1.75, F172 1.76, F169 1.77, F99 1.78"}, "gap_eV": {"r²SCAN+rVV10": 6.02, "HSE06-D3(BJ)": 7.42}, "dipole_e_Å": 0.46, "positions_Å": "Al15 11.12 7.30 14.75; Al17 10.87 0.34 14.80; Al35 7.53 3.87 14.70; Al43 14.56 7.33 14.50; Al44 14.53 3.80 14.86; F99 12.89 7.02 15.03; F100 10.51 4.28 12.85; F101 11.01 1.89 15.33"}, {"state": "AlF₂(HCOO)", "formula": "AlCHO₂F₂", "bonded_neighbours_Å": {"Al1": "F3 1.63, F2 1.63, O4 1.88, O6 1.88, C5 2.19"}, "bader_charges_e": {"Al1": 2.59, "F2": -0.87, "F3": -0.87, "O4": -1.32, "O6": -1.32}, "homo_lumo_gap_eV": {"r²SCAN+rVV10": 6.62, "HSE06-D3(BJ)": 7.98}, "positions_Å": "Al1 8.51 8.98 8.03; F2 8.65 9.88 9.39; F3 9.16 9.49 6.62; O4 8.69 7.13 8.33; C5 7.44 7.07 8.10; O6 6.84 8.15 7.84; H7 6.91 6.11 8.14"}, {"state": "AlF₃", "formula": "AlF₃", "bonded_neighbours_Å": {"Al1": "F4 1.63, F3 1.63, F2 1.63"}, "bader_charges_e": {"Al1": 2.6, "F4": -0.87}}, {"state": "the surface without its Al atom and 3 F, with its other metal atoms free to change sites", "formula": "Al₄₇F₁₄₁", "other_starts_relaxed_by_dft_lie_higher_by_eV": [0.34, 0.46, 0.76, 0.89], "bonded_neighbours_Å": {"Al44": "F101 1.77, F100 1.78, F99 1.81, F91 1.90, F102 1.93, F142 1.97", "F102": "Al17 1.89, Al44 1.93", "F99": "Al44 1.81, Al15 1.90", "F100": "Al44 1.78, Al14 1.80", "F101": "Al44 1.77, Al35 1.84", "Al35": "F177 1.63, F175 1.81, F104 1.82, F178 1.83, F101 1.84", "Al16": "F136 1.76, F149 1.78, F105 1.80, F178 1.82, F104 1.82, F103 1.83", "Al33": "F171 1.63, F148 1.77, F147 1.80, F172 1.81, F166 1.89"}, "gap_eV": {"r²SCAN+rVV10": 6.68, "HSE06-D3(BJ)": 8.1}, "dipole_e_Å": 0.27}]}, "run_times": ["r²SCAN+rVV10 relaxation in our DFT code, with the learned potential PET-MAD choosing the steps, 11 runs (188 to 195 atoms): 57 to 247 s each on 16 vCPUs (AMD EPYC, AMD EPYC 9755, Intel Xeon, Intel Xeon 6975P-C).", "r²SCAN+rVV10 single point in our DFT code, with a search for lower electronic states, 11 runs (188 to 195 atoms): 75 to 232 s each on 16 vCPUs (AMD EPYC, AMD EPYC 9755, Intel Xeon 6975P-C).", "search for low forms with the learned potential PET-MAD and D3(BJ), 3 runs (188 to 195 atoms): 2,380 to 7,490 s each on 16 vCPUs (AMD EPYC, Intel Xeon).", "search for low forms with the learned potential PET-MAD and D3(BJ), 3 runs (188 to 192 atoms): 2,976 to 3,801 s each on 32 vCPUs (AMD EPYC).", "rev-vdW-DF2 single point in our DFT code, with a search for lower electronic states, 4 runs (188 to 195 atoms): 57 to 277 s each on 16 vCPUs (AMD EPYC, AMD EPYC 9755, Intel Xeon).", "RPBE single point in our DFT code, with a search for lower electronic states, 4 runs (188 to 195 atoms): 40 to 109 s each on 16 vCPUs (AMD EPYC, AMD EPYC 9755, Intel Xeon).", "HSE06-D3(BJ) single point in our DFT code, with a search for lower electronic states, 2 runs (188 to 192 atoms): 16 to 24 s each on one H200.", "ωB97M-V single point in our DFT code, with a search for lower electronic states, 2 runs (188 to 192 atoms): 45 to 52 s each on one H200.", "HSE06-D3(BJ) single point in our DFT code, with a search for lower electronic states (195 atoms): 512 s on 16 vCPUs (AMD EPYC).", "a run of our DFT code that needed more memory (195 atoms): 3,351 s on 16 vCPUs (Intel Xeon).", "ωB97M-V single point in our DFT code, with a search for lower electronic states, 2 runs (188 to 195 atoms): 46 to 64 s each on one H100.", "search for a molecule's low forms with the learned potential OrbMol-v2, 4 runs (2 to 7 atoms): 11 to 21 s each on 8 vCPUs (AMD EPYC).", "r²SCAN+rVV10 relaxation of a molecule in our DFT code, with the learned potential OrbMol-v2 choosing the steps, 4 runs (2 to 7 atoms): 12 to 19 s each on 16 vCPUs (AMD EPYC).", "r²SCAN+rVV10 single point of a molecule in our DFT code, with a search for lower electronic states, 4 runs (2 to 7 atoms): 29 to 40 s each on 8 vCPUs (AMD EPYC).", "rev-vdW-DF2 single point of a molecule in our DFT code, with a search for lower electronic states, 4 runs (2 to 7 atoms): 18 to 24 s each on 8 vCPUs (AMD EPYC).", "RPBE single point of a molecule in our DFT code, with a search for lower electronic states, 4 runs (2 to 7 atoms): 9 to 13 s each on 8 vCPUs (AMD EPYC).", "HSE06-D3(BJ) single point of a molecule in our DFT code, with a search for lower electronic states, 4 runs (2 to 7 atoms): 19 to 30 s each on 8 vCPUs (AMD EPYC).", "ωB97M-V single point of a molecule in our DFT code, with a search for lower electronic states, 3 runs (2 to 5 atoms): 63 to 72 s each on 8 vCPUs (AMD EPYC).", "a run of our DFT code that needed more memory (7 atoms): 38 s on 8 vCPUs (AMD EPYC).", "ωB97M-V single point of a molecule in our DFT code, with a search for lower electronic states (7 atoms): 19 s on one H200.", "HSE06-D3(BJ) single point in our DFT code, with a search for lower electronic states (188 atoms): 29 s on one H100.", "r²SCAN+rVV10 single point of the bulk crystal in our DFT code, with a search for lower electronic states (8 atoms): 4 s on 16 vCPUs (AMD EPYC).", "rev-vdW-DF2 single point of the bulk crystal in our DFT code, with a search for lower electronic states (8 atoms): 4 s on 16 vCPUs (AMD EPYC).", "RPBE single point of the bulk crystal in our DFT code, with a search for lower electronic states (8 atoms): 3 s on 16 vCPUs (AMD EPYC).", "HSE06-D3(BJ) single point of the bulk crystal in our DFT code, with a search for lower electronic states (8 atoms): 42 s on 16 vCPUs (AMD EPYC).", "ωB97M-V single point of the bulk crystal in our DFT code, with a search for lower electronic states (8 atoms): 23 s on one H200."]}